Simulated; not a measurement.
{"material": "amorphous SiO₂/largely crystalline HfO₂ with an oxide layer of 75% La and 25% Li", "family": "dipole layers between amorphous silica and largely crystalline hafnia", "design": {"dopant": "La", "codopant": "Li", "share": 25}, "added_cations_1e14_per_cm2": {"La": 5.44, "Li": 1.81}, "method": "Learned potentials made this structure. NEP89 quenched the two films, and PET-MAD relaxed them, and then, with every mass set to 25 u, melted the middle of the stack at 5000 K, held it at 3200 K for 4.5 ps, cooled it to 1400 K in 9 ps and then to 100 K, and relaxed it. r²SCAN at 500 eV (PAW, Γ point, dipole correction) then relaxed it for up to 12 steps, towards 0.12 eV/Å. Atoms tagged 0 stayed where the potentials put them, and those tagged 2 moved as one body. The undoped stacks' and crystalline oxides' values were calculated beforehand in the DFT code, with the same PAW files. A threshold shift is the vacuum step of a blank, which is the same stack with a layer of HfO₂, less this stack's.", "check_against_measurements": "This method missed its check: for six elements, differences between mean shifts were 0.32 V off, where 0.25 was allowed and predicting no change gives 0.44. That supports a large change's direction, and not its size. The other quantities are unchecked. No measured shift was compared for Li.", "limits": "There is no silicon channel, gate metal or fixed charge, and the layer was put at the interface by hand. The potentials have no explicit long-range electrostatics. PET-MAD's energies favour large dipoles more than r²SCAN's do, so it probably exaggerates differences between layers. The slab's free faces can set its gap. The melt's height is fixed by an assumed volume for each oxide, which the added thickness mostly repeats.", "note": "This is one small glass. Its step scatters from glass to glass by 0.6 to 1.2 V, depending on the layer, so only the mean of many is a prediction. A state's shares are as the DFT code divides it among the atoms, and another division would give other shares.", "zero_of_the_shifts": "The blank only adds HfO₂ to HfO₂, which should shift nothing, yet its vacuum step lies 0.26 ± 0.05 V from that of the stack with no layer, for an unknown cause. So the zero of these shifts is unsure by about that much, and those from the blank were mostly more negative than the measured ones.", "threshold_shift_of_all_cells_V": {"mean": -0.738, "standard_error": 0.068, "cells": 127, "mean_from_the_stack_with_no_layer": -0.471}, "r2SCAN": {"vacuum_step_hafnia_less_silica_eV": -0.85, "slab_gap_eV": 1.189, "highest_filled_state_shares": {"O": 0.95, "Si": 0.02, "Hf": 0.01, "La": 0.03, "Li": 0.0}, "lowest_empty_state_shares": {"O": 0.94, "Si": 0.04, "Hf": 0.01, "La": 0.0, "Li": 0.0}, "threshold_shift_V": -0.156, "largest_force_left_eV_per_angstrom": 1.453, "dopants": {"La": {"effective_coordination_number": 5.66, "oxygen_bond_angstrom": 2.426, "share_of_its_oxygens_on_Si": 0.44, "share_of_its_oxygens_on_Hf": 0.63}, "Li": {"effective_coordination_number": 2.48, "oxygen_bond_angstrom": 1.95, "share_of_its_oxygens_on_Si": 0.6, "share_of_its_oxygens_on_Hf": 0.4}}, "Si_O_Si_bridges": 39, "oxygens_on_one_Si": 16, "O_O_bonds": 1}, "structure_from_the_learned_potentials": {"cell_angstrom": [10.5, 10.5, 29.0], "elements": "O Si O Si O O O O O O Si O Si O O O O Si O Si O O O Si O O Si O O O O Si Si Si O O Si O Si O O O O O O O Si Si Si O Si O Si Si O Si O O O O Si O Si Si O O O O O O Si O O Hf O O Hf Hf Hf Hf O Hf O O Hf O Hf Hf Hf Hf O Hf O O O Hf O O Hf Hf O O O O O O O O O O O Hf Hf O O O O O Hf O Hf Hf O Hf Hf O O O Hf O O O O O O O Hf O O O O O O O O La O La O La O La O O La Li La O O O Li O", "tags": "011100111010010010100100011001100000111000110001110100000111101111111011211212222112122221111221122112222122121211212221211211122221121111121211111111111111111111", "positions_angstrom": [[3.092, 1.121, 7.582], [1.888, 8.696, 14.951], [5.368, 5.575, 9.731], [7.45, 10.376, 10.669], [2.183, 6.984, 5.79], [3.866, 6.94, 7.831], [1.802, 2.146, 9.676], [0.247, 9.877, 11.624], [2.59, 0.541, 11.618], [9.058, 6.115, 8.5], [1.727, 9.774, 11.0], [5.565, 9.463, 7.423], [1.804, 0.98, 8.547], [2.768, 6.134, 12.716], [3.583, 2.873, 5.767], [0.832, 9.074, 6.429], [9.164, 3.503, 10.619], [8.568, 6.41, 6.989], [1.792, 10.074, 9.377], [7.041, 9.083, 7.985], [3.903, 4.361, 8.065], [8.431, 1.097, 10.071], [1.005, 6.893, 8.102], [4.42, 4.039, 6.55], [9.868, 6.897, 6.1], [7.534, 6.748, 10.575], [5.71, 2.143, 11.134], [9.535, 0.22, 5.421], [8.294, 2.97, 8.05], [8.441, 7.276, 13.247], [4.187, 2.533, 10.804], [8.001, 0.454, 5.953], [0.483, 0.132, 6.155], [3.167, 1.306, 5.976], [6.786, 10.088, 5.216], [8.024, 4.979, 6.366], [3.214, 6.968, 11.437], [6.449, 5.578, 12.499], [7.113, 6.48, 13.722], [7.524, 7.674, 7.231], [7.779, 2.079, 5.775], [0.487, 0.898, 7.602], [7.193, 9.197, 9.568], [7.051, 2.961, 15.08], [7.997, 10.326, 7.483], [5.934, 3.531, 6.757], [3.774, 6.914, 6.186], [8.169, 2.691, 9.668], [2.678, 2.087, 11.089], [2.431, 8.368, 11.267], [7.532, 3.424, 6.699], [4.812, 7.336, 11.413], [3.947, 5.738, 8.938], [5.308, 9.598, 5.826], [4.627, 8.132, 5.475], [0.841, 7.464, 6.578], [4.285, 0.281, 5.409], [5.986, 0.57, 10.87], [8.101, 9.899, 12.032], [0.878, 8.278, 13.792], [5.824, 2.283, 14.256], [4.343, 5.45, 5.722], [10.467, 6.413, 9.302], [6.08, 6.354, 11.015], [4.412, 3.041, 14.746], [5.404, 7.621, 16.706], [1.921, 2.982, 12.162], [2.864, 6.044, 10.09], [6.078, 2.481, 12.661], [1.712, 0.873, 5.344], [4.7, 7.305, 15.265], [6.623, 2.986, 10.095], [3.687, 3.153, 21.778], [6.526, 1.268, 18.368], [5.186, 1.168, 19.88], [8.887, 8.4, 23.732], [3.84, 10.181, 19.566], [10.184, 3.148, 23.36], [2.273, 8.401, 22.26], [4.936, 3.149, 23.362], [6.408, 10.149, 21.97], [8.918, 3.087, 19.623], [5.207, 10.216, 17.785], [8.936, 6.648, 21.775], [9.12, 10.12, 19.635], [8.887, 1.402, 23.732], [10.184, 6.648, 23.36], [10.185, 10.148, 23.361], [7.521, 1.399, 22.257], [3.796, 6.635, 19.606], [7.661, 8.424, 20.103], [10.402, 10.342, 15.869], [5.034, 5.332, 18.834], [8.936, 10.148, 21.775], [3.638, 8.402, 23.736], [1.146, 8.278, 18.426], [10.494, 10.054, 18.048], [3.638, 4.906, 23.736], [2.272, 4.902, 22.261], [8.882, 6.766, 19.564], [0.051, 3.666, 18.683], [0.828, 4.899, 23.783], [3.638, 1.402, 23.735], [8.888, 4.901, 23.733], [1.159, 6.651, 21.971], [7.848, 7.042, 17.884], [8.938, 3.149, 21.774], [6.081, 8.398, 23.78], [0.103, 1.718, 16.644], [6.409, 3.148, 21.972], [10.388, 3.502, 13.813], [4.935, 10.148, 23.361], [9.479, 9.018, 13.26], [2.431, 3.062, 17.838], [6.08, 1.399, 23.783], [3.466, 8.337, 14.962], [1.159, 3.149, 21.973], [1.159, 10.151, 21.972], [7.522, 4.899, 22.257], [10.188, 8.402, 19.896], [2.271, 1.4, 22.261], [1.441, 4.946, 17.929], [2.456, 8.475, 20.054], [7.521, 8.4, 22.257], [6.43, 8.493, 18.174], [0.958, 4.862, 16.066], [5.202, 2.478, 17.462], [3.687, 10.15, 21.777], [4.935, 6.648, 23.361], [6.408, 6.649, 21.97], [3.688, 6.652, 21.776], [10.197, 1.381, 19.826], [7.76, 10.118, 18.084], [0.83, 8.399, 23.784], [2.484, 1.337, 20.129], [7.734, 1.357, 20.13], [1.141, 1.534, 18.432], [8.092, 4.924, 20.102], [2.513, 5.021, 20.09], [0.83, 1.398, 23.784], [1.099, 8.395, 16.372], [6.08, 4.898, 23.782], [5.896, 7.492, 14.185], [4.983, 8.342, 19.575], [2.521, 10.415, 18.032], [9.334, 3.607, 15.655], [7.567, 5.665, 15.084], [5.835, 4.582, 16.481], [5.578, 0.751, 14.702], [10.2, 1.912, 12.2], [9.825, 0.515, 14.044], [2.35, 4.461, 14.063], [1.846, 10.354, 15.093], [4.167, 5.778, 15.357], [3.845, 0.866, 16.034], [8.63, 5.357, 11.143], [4.104, 3.234, 19.507], [0.062, 6.434, 18.458], [7.825, 2.874, 17.978], [2.58, 6.746, 18.025], [8.506, 7.292, 15.965], [9.06, 8.975, 15.31]]}, "structure_after_r2SCAN": {"cell_angstrom": [10.5, 10.5, 29.0], "elements": "O Si O Si O O O O O O Si O Si O O O O Si O Si O O O Si O O Si O O O O Si Si Si O O Si O Si O O O O O O O Si Si Si O Si O Si Si O Si O O O O Si O Si Si O O O O O O Si O O Hf O O Hf Hf Hf Hf O Hf O O Hf O Hf Hf Hf Hf O Hf O O O Hf O O Hf Hf O O O O O O O O O O O Hf Hf O O O O O Hf O Hf Hf O Hf Hf O O O Hf O O O O O O O Hf O O O O O O O O La O La O La O La O O La Li La O O O Li O", "tags": "011100111010010010100100011001100000111000110001110100000111101111111011211212222112122221111221122112222122121211212221211211122221121111121211111111111111111111", "positions_angstrom": [[3.092, 1.121, 7.582], [1.444, 8.592, 14.79], [5.441, 5.713, 9.717], [7.226, 10.405, 10.579], [2.183, 6.984, 5.79], [3.866, 6.94, 7.831], [1.722, 2.15, 9.662], [0.042, 9.827, 11.448], [2.363, 0.555, 11.663], [9.058, 6.115, 8.5], [1.574, 9.777, 10.952], [5.565, 9.463, 7.423], [1.804, 0.98, 8.547], [2.621, 6.14, 12.697], [3.583, 2.873, 5.767], [0.832, 9.074, 6.429], [8.95, 3.571, 10.596], [8.568, 6.41, 6.989], [1.799, 10.073, 9.361], [7.041, 9.083, 7.985], [3.903, 4.361, 8.065], [8.228, 1.128, 10.05], [1.005, 6.893, 8.102], [4.42, 4.039, 6.55], [9.868, 6.897, 6.1], [7.444, 6.93, 11.135], [5.547, 2.128, 11.12], [9.535, 0.22, 5.421], [8.294, 2.97, 8.05], [7.872, 7.137, 12.682], [4.027, 2.559, 10.877], [8.001, 0.454, 5.953], [0.483, 0.132, 6.155], [3.167, 1.306, 5.976], [6.786, 10.088, 5.216], [8.024, 4.979, 6.366], [3.049, 6.981, 11.44], [6.024, 5.431, 12.512], [6.663, 6.392, 13.698], [7.524, 7.674, 7.231], [7.779, 2.079, 5.775], [0.487, 0.898, 7.602], [7.129, 9.126, 9.57], [6.411, 3.581, 14.945], [7.997, 10.326, 7.483], [5.934, 3.531, 6.757], [3.774, 6.914, 6.186], [7.992, 2.729, 9.64], [2.518, 2.1, 11.113], [2.264, 8.366, 11.247], [7.532, 3.424, 6.699], [4.65, 7.412, 11.438], [3.947, 5.738, 8.938], [5.308, 9.598, 5.826], [4.627, 8.132, 5.475], [0.841, 7.464, 6.578], [4.285, 0.281, 5.409], [5.756, 0.573, 10.7], [7.777, 9.89, 11.959], [0.495, 8.121, 13.596], [5.45, 2.449, 14.23], [4.343, 5.45, 5.722], [10.494, 6.353, 9.291], [5.829, 6.351, 11.155], [3.798, 2.752, 14.24], [4.85, 7.546, 16.634], [1.696, 3.027, 12.1], [2.871, 6.006, 10.095], [5.938, 2.309, 12.668], [1.712, 0.873, 5.344], [4.226, 7.146, 15.198], [6.443, 3.005, 10.08], [2.998, 3.277, 21.547], [5.937, 1.379, 18.057], [4.577, 1.263, 19.574], [8.198, 8.524, 23.502], [3.217, 10.305, 19.336], [9.495, 3.273, 23.13], [1.584, 8.525, 22.029], [4.247, 3.273, 23.131], [5.719, 10.273, 21.74], [8.313, 3.18, 19.402], [4.627, 10.291, 17.535], [8.248, 6.772, 21.544], [8.515, 10.231, 19.417], [8.198, 1.526, 23.502], [9.495, 6.772, 23.13], [9.496, 10.272, 23.131], [6.832, 1.523, 22.026], [3.183, 6.766, 19.437], [7.006, 8.532, 19.861], [9.989, 10.298, 15.677], [4.504, 5.451, 18.858], [8.247, 10.272, 21.544], [2.949, 8.526, 23.505], [0.511, 8.297, 18.261], [9.939, 10.093, 17.839], [2.949, 5.03, 23.506], [1.583, 5.026, 22.03], [8.263, 6.87, 19.389], [-0.593, 3.733, 18.347], [0.14, 5.023, 23.552], [2.949, 1.526, 23.504], [8.199, 5.025, 23.502], [0.47, 6.775, 21.741], [7.245, 7.112, 17.685], [8.249, 3.273, 21.543], [5.392, 8.522, 23.55], [-0.369, 1.7, 16.325], [5.72, 3.273, 21.741], [9.994, 3.498, 13.619], [4.246, 10.272, 23.131], [9.24, 9.082, 13.011], [1.827, 3.154, 17.609], [5.391, 1.523, 23.552], [2.982, 8.114, 14.827], [0.47, 3.273, 21.742], [0.47, 10.275, 21.742], [6.833, 5.023, 22.026], [9.543, 8.498, 19.707], [1.582, 1.524, 22.03], [0.863, 5.032, 17.781], [1.805, 8.6, 19.82], [6.832, 8.524, 22.027], [5.84, 8.62, 18.022], [0.47, 4.972, 15.874], [4.653, 2.739, 17.293], [2.998, 10.274, 21.546], [4.246, 6.772, 23.13], [5.719, 6.773, 21.739], [2.999, 6.776, 21.546], [9.568, 1.482, 19.561], [7.202, 10.212, 17.842], [0.141, 8.524, 23.554], [1.832, 1.44, 19.893], [7.089, 1.495, 19.847], [0.566, 1.639, 18.201], [7.467, 5.018, 19.821], [1.834, 5.139, 19.831], [0.141, 1.522, 23.554], [0.579, 8.397, 16.189], [5.391, 5.022, 23.552], [5.474, 7.402, 14.144], [4.332, 8.484, 19.369], [1.993, 10.642, 17.744], [8.94, 3.691, 15.491], [7.495, 5.886, 14.969], [5.699, 4.893, 16.823], [5.604, 1.092, 15.143], [10.018, 1.957, 12.06], [9.582, 0.41, 13.787], [2.01, 4.46, 14.018], [1.469, 10.24, 14.882], [3.882, 5.573, 15.319], [3.361, 0.996, 15.841], [8.701, 5.279, 11.336], [3.471, 3.323, 19.303], [-0.565, 6.5, 18.266], [7.29, 2.979, 17.686], [1.995, 6.834, 17.825], [8.217, 7.381, 15.973], [8.669, 8.895, 14.939]]}, "run_times": ["melt and quench of 2 cells with the learned potential PET-MAD, 64 runs (162 atoms): 2,010 to 5,324 s each on 4 vCPUs (AMD EPYC, Intel Xeon).", "r²SCAN relaxation, 127 runs (162 atoms): 122 to 1,111 s each on 16 vCPUs (AMD EPYC, Intel Xeon).", "HSE06 single point, 4 runs (162 atoms): 418 to 564 s each on 16 vCPUs (AMD EPYC)."]}